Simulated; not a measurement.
{"formula": "Na3LaNp2Te6", "space_group": "C2/m", "property": "band gap", "method": {"name": "HSE06, without phonons or spin–orbit coupling", "program": "dft", "known_error": "We have no test on such magnets, and in our tests on four magnetic dioxides of actinides HSE06 missed the measured gap by 0.3 eV on average."}, "notes": ["The least direct gap is taken within one spin.", "Spin–orbit coupling, which is left out, splits the 5f bands of neptunium, and may change this gap markedly.", "HSE06 with spin–orbit coupling isn't set up here for magnets.", "Coordinates of k are in the reciprocal axes of the conventional cell.", "The remaining notes are on the crystal's structure and ground state.", "A partly filled 5f shell has several states in r²SCAN, and a calculation can end in one that is up to 0.1 eV per atom above the lowest, with another gap and another ranking of the magnetic orders.", "The ground state's moments on neptunium are the spins alone, without the orbital moments that spin–orbit coupling brings. The real moments on neptunium, and their order, may be quite different, or they may vanish.", "Spin–orbit coupling, which is left out, splits the 5f bands of neptunium, and may change the band gap markedly.", "r²SCAN+rVV10 can choose the wrong magnetic order, or give one to a crystal that really has none."], "caution": "The crystal's structure or ground state is in some doubt; see the notes after the results.", "structure": {"cell": {"a": 7.873, "b": 13.666, "c": 7.857, "beta": 109.6}, "sites": [["Na", "2a", 0, 0, 0], ["Na", "4g", 0, 0.3347, 0], ["La", "2d", 0, 0.5, 0.5], ["Np", "4h", 0, 0.1668, 0.5], ["Te", "4i", 0.2421, 0, 0.7431], ["Te", "8j", 0.2498, 0.169, 0.257]], "relaxed_in": "r²SCAN+rVV10", "starting_structure": "a calculated one from the Alexandria database"}, "values": {"band_gap_eV": 1.3, "gap_type": "indirect", "valence_top_at": "Γ", "conduction_bottom_at": "zone-boundary point k = (0, 1, 0)", "least_direct_gap_eV": 1.89, "least_direct_gap_at": "zone-boundary point k = (0, 1, 0)", "band_gap_with_spin_orbit_eV": null}, "ground_state": {"method": "r²SCAN+rVV10", "program": "dft", "energy_above_hull_meV_per_atom": 0, "band_gap_eV": 0.78, "magnetic_order": "ferromagnetic", "kind_of_order_is_decided_in_this_method": false}, "notes_on_the_results": {"notes": ["Both edges belong to the majority spin.", "The remaining notes are on the crystal's structure and ground state.", "The magnetic order is undecided, since the lowest states are too close to rank with confidence.", "The gap depends on the order: in r²SCAN+rVV10 and on the same k-points, another state, with opposed spins and no net moment, has a gap that is 0.25 eV wider.", "The magnetic order is in doubt, since the runs that ranked the orders may have filled the orbitals differently."]}, "run_times": {"this_property": ["HSE06 single point with band energies, 2 runs (12 atoms, 3×3×3 k-mesh, bands at 6 k-points, spin-polarised): 12 to 39 min each on 16 vCPUs (Intel Xeon).", "PBEsol+U single point, 2 runs (12 atoms, 8 k-points, spin-polarised): 14 s to 3.0 min each on 4 vCPUs (Intel Xeon).", "PBEsol+U search for the lowest filling of the orbitals (12 atoms, 8 k-points, spin-polarised, light settings): 3.0 min on 4 vCPUs (Intel Xeon).", "Together these used 14 vCPU-hours."]}}